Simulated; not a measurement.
{"series": "Capture at the levels of Ba_Hf in monoclinic HfO₂", "what_changes": "the charge", "about": "These values are gathered from the members' own records, and the series may have further members that aren't given here. A pair of members is compared in the methods that have both. The methods disagree on it if two put it in opposite orders, each by more than any stated margin, and it's otherwise too close to tell if one is within that margin. Signs are counted likewise. A percentage is null where the mean size is within the margin. Agreement between methods doesn't show that they're right.", "quantities": [{"quantity": "the level above the valence band, in eV", "methods_and_checks": ["DFT, in supercells of 120 to 224 sites, with the screened hybrid HSE06, r²SCAN with 1/ε∞ of exact exchange (DD-r²SCAN), the middle-range hybrid HISS and plain r²SCAN. Each has its own band edges and its own curves, along the line between the two charges' minima. A small v is a vacancy. HSE06's levels passed their lab check, missing 55 measured ones, mostly in Si, Ge and GaN, by 0.13 eV on average (10% of the gap), while HISS's and r²SCAN's failed it. HSE06's differences within a host missed by 0.14 eV, nearly their own mean size, its only three in oxides were about 0.4 eV too shallow, and no gate oxide or silicon nitride was checked."], "members": [{"member": "(+1/0)", "HSE06": 0.73, "DD-r²SCAN": 1.2, "HISS": 1.21, "r²SCAN": 0.14}, {"member": "(0/-1)", "note": "-1 is never the stable charge. Its own record has further notes.", "DD-r²SCAN": 1.96, "HISS": 2.25, "r²SCAN": 0.7}, {"member": "(-1/-2)", "note": "-1 is never the stable charge.", "HSE06": 1.54, "DD-r²SCAN": 2.01, "r²SCAN": 0.89}]}, {"quantity": "the mean of the two charges' relaxation energies, in eV", "methods_and_checks": ["DFT, in supercells of 120 to 224 sites, with the screened hybrid HSE06, r²SCAN with 1/ε∞ of exact exchange (DD-r²SCAN), the middle-range hybrid HISS and plain r²SCAN. Each has its own band edges and its own curves, along the line between the two charges' minima. A small v is a vacancy. These missed their lab check: 20 in HSE06, mostly in GaN, were too large by 0.17 eV on average (53% of their mean), as an offset and not a factor, though changes within a host were good to 28%."], "members": [{"member": "(+1/0)", "note": "HSE06's, DD-r²SCAN's and r²SCAN's rest on an extended curve.", "HSE06": 1.24, "DD-r²SCAN": 1.33, "HISS": 1.4}, {"member": "(0/-1)", "note": "-1 is never the stable charge. Its own record has further notes. In r²SCAN the relaxation energy of Ba_Hf(0) is from a calculated point that the curves leave out, where the carrier has partly spread.", "HSE06": 3.11, "DD-r²SCAN": 3.25, "HISS": 3.61}, {"member": "(-1/-2)", "note": "-1 is never the stable charge.", "HSE06": 1.41, "DD-r²SCAN": 1.5, "HISS": 1.58, "r²SCAN": 1.11}]}, {"quantity": "the classical barrier to capturing an electron, in eV, where the level is in the gap and the curves give one under 2.5", "methods_and_checks": ["DFT, in supercells of 120 to 224 sites, with the screened hybrid HSE06, r²SCAN with 1/ε∞ of exact exchange (DD-r²SCAN), the middle-range hybrid HISS and plain r²SCAN. Each has its own band edges and its own curves, along the line between the two charges' minima. A small v is a vacancy. These missed their lab check: half of 16 in HSE06 were 0.12 to 2.3 eV where the measured activation energy is under 0.09, so a high one doesn't show that the real capture is slow."], "members": [{"member": "(+1/0)", "note": "HSE06's and r²SCAN's rest on an extended curve."}, {"member": "(0/-1)", "note": "-1 is never the stable charge. Its own record has further notes. DD-r²SCAN's, HISS's and r²SCAN's rest on an extended curve.", "HSE06": 0.0, "DD-r²SCAN": 0.02, "HISS": 0.0, "r²SCAN": 0.0}, {"member": "(-1/-2)", "note": "-1 is never the stable charge."}]}, {"quantity": "the classical barrier to capturing a hole, in eV, where the level is in the gap and the curves give one under 2.5", "methods_and_checks": ["DFT, in supercells of 120 to 224 sites, with the screened hybrid HSE06, r²SCAN with 1/ε∞ of exact exchange (DD-r²SCAN), the middle-range hybrid HISS and plain r²SCAN. Each has its own band edges and its own curves, along the line between the two charges' minima. A small v is a vacancy. These missed their lab check: half of 16 in HSE06 were 0.12 to 2.3 eV where the measured activation energy is under 0.09, so a high one doesn't show that the real capture is slow."], "members": [{"member": "(+1/0)", "note": "HSE06's, DD-r²SCAN's and r²SCAN's rest on an extended curve.", "HSE06": 0.03, "DD-r²SCAN": 0.0, "HISS": 0.0}, {"member": "(0/-1)", "note": "-1 is never the stable charge. Its own record has further notes.", "DD-r²SCAN": 0.05, "HISS": 0.07}, {"member": "(-1/-2)", "note": "-1 is never the stable charge. HSE06's, DD-r²SCAN's, HISS's and r²SCAN's rest on an extended curve.", "HSE06": 0.05, "r²SCAN": 0.01}]}]}